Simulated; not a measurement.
{"formula": "Bi2Te3", "space_group": "R-3m", "property": "a dopant's or impurity's charge states, levels and formation energy", "of": {"defect": "Ag on Bi's site"}, "series": ["Guests on Bi's site in Bi2Te3 (R-3m)", "Ag on Bi's site in different crystals"], "results": {"r²SCAN+rVV10": {"method": {"name": "r²SCAN+rVV10 supercell at one k-point, searched from several starting structures in PBEsol, corrected for its size, and set against HSE06's band edges, with the energies of the states that are stable or nearly so from a larger supercell of 95 atoms at four k-points", "program": "VASP 6.6.1 for the supercells and the alignment of the band edges, and our DFT code for the host's permittivities, gap in HSE06 and competing phases, with our own scripts for the search, the relaxations and the size correction", "known_error": "As it's run here, against 33 measured levels of 4d and 5d metals on a site (21 in Si or Ge), this method was 0.18 eV off on average, or 14% of the gap (35% at worst), and mostly too high, where guessing mid-gap is 26% off. Any that it didn't find in the gap (5) count as at its edge. That passed our mark. For impurities of all sorts it missed our pass mark in Ge, since it lacked over a fifth of the levels and it often mistook the change from one guest to another: 29 levels were 24% of the gap off on average, and mostly too high. The tests of the method as it's run here weren't blind: the calculation, and our rules for which values count, were refined after results on those cases had been seen, though nothing was fitted to them. Formation energies were checked only for 8 interstitial 3d metals in Si, and were 0.43 eV (16%) from measured ones on average, and mostly too low.", "formation_energies": "They are VASP's, all raised by 0.01 eV, which is our DFT code's difference from it on single points at a charge of −2, each with its own elements. That is because VASP's PAW files here are lighter."}, "values": {"host_band_gap_in_HSE06_eV": 0.84, "stable_charges": [0, -1, -2], "further_charges_may_be_stable": true, "transition_levels": [{"charges": "0/-1", "above_valence_band_eV": null, "below_conduction_band_eV": null}, {"charges": "-1/-2", "above_valence_band_eV": 0.05, "below_conduction_band_eV": 0.79}], "formation_energy_with_fermi_level_at_valence_band_top_eV": {"0": null, "-1": 1.18, "-2": 1.23}, "formation_energy_with_fermi_level_in_mid_gap_eV": 0.38, "growth_for_these_energies": {"favours_the_defect": "most", "chemical_potentials_from_elements_at_0_K_eV": {"Ag": -0.12, "Bi": -0.67}, "in_equilibrium_with": ["elemental Te", "solid Ag₂Te from the Materials Project"]}, "unpaired_electrons": {"-1": 1, "-2": 0}}, "bader_charges": {"method": "Bader's partition of r²SCAN+rVV10's density in our DFT code, on VASP's structures and spins, in units of e. They are usually much smaller than formal charges.", "by_the_cell's_charge": {"−1": {"guest": 0.23, "atom_that_it_replaces": 0.75, "nearest_neighbours": [{"element": "Te", "count": 6, "mean_charge": -0.5, "in_the_perfect_crystal": -0.54}]}, "−2": {"guest": 0.14, "atom_that_it_replaces": 0.75, "nearest_neighbours": [{"element": "Te", "count": 3, "mean_charge": -0.42, "in_the_perfect_crystal": -0.42}]}}}, "second_code": {"method": "Our DFT code repeated the stable states in r²SCAN+rVV10 as single points on VASP's structures and spins, with its own PAW files and its own energies of the elements. It then searched each for a lower electronic state, with the spin free and the atoms held. The structures, the band edges, any change in a larger supercell and any hydrogen-like estimate are taken from the first calculation, so those aren't checked.", "levels_above_valence_band": {"(−1/−2)": {"VASP_eV": 0.05, "dft_eV": 0.06, "difference_as_percent_of_the_gap": 0.6}}, "formation_energy_from_the_elements_in_mid_gap": {"VASP_eV": 0.93, "dft_eV": 0.94, "difference_as_percent": 1.0}, "search_by_charge": {"−1": "It found no state more than 0.05 eV lower.", "−2": "It found no state more than 0.05 eV lower."}}}, "HSE06": {"method": {"name": "HSE06 supercell at one k-point, with the atoms relaxed from where r²SCAN+rVV10 left them after a search in PBEsol, and corrected for its size, with r²SCAN+rVV10's changes of energy in a larger supercell of 95 atoms at four k-points", "program": "Our DFT code, after the semilocal runs in VASP 6.6.1, with our own scripts for the search, the relaxations and the size correction", "known_error": "As it's run here, against 33 measured levels of 4d and 5d metals on a site (21 in Si or Ge), this method was 0.12 eV off on average, or 10% of the gap (32% at worst), and mostly too high, where guessing mid-gap is 26% off. Any that it didn't find in the gap (6) count as at its edge. That passed our mark. For impurities of all sorts it missed our pass mark in Ge, since it lacked over a fifth of the levels and it often mistook the change from one guest to another: 30 levels were 24% of the gap off on average, and mostly too high. The tests of the method as it's run here weren't blind: the calculation, and our rules for which values count, were refined after results on those cases had been seen, though nothing was fitted to them."}, "values": {"host_band_gap_eV": 0.86, "stable_charges": null, "transition_levels": [{"charges": "0/-2", "above_valence_band_eV": null, "below_conduction_band_eV": null}]}}, "DD-RSH-CAM": {"method": {"name": "DD-RSH-CAM supercell at one k-point, with the atoms relaxed from where r²SCAN+rVV10 left them after a search in PBEsol, and corrected for its size, with r²SCAN+rVV10's changes of energy in a larger supercell of 95 atoms at four k-points", "program": "Our DFT code, after the semilocal runs in VASP 6.6.1, with our own scripts for the search, the relaxations and the size correction", "known_error": "As it's run here, against 31 measured levels of 4d and 5d metals on a site (21 in Si or Ge), this method was 0.17 eV off on average, or 13% of the gap (32% at worst), and mostly too high, where guessing mid-gap is 25% off. Any that it didn't find in the gap (6) count as at its edge. That passed our mark. It gave no value for 2 more. For impurities of all sorts it missed our pass mark in Ge, since it lacked over a fifth of the levels and it often mistook the change from one guest to another: 30 levels were 23% of the gap off on average, and mostly too high. The tests of the method as it's run here weren't blind: the calculation, and our rules for which values count, were refined after results on those cases had been seen, though nothing was fitted to them."}, "values": {"host_band_gap_eV": 0.7, "stable_charges": [0, -1, -2], "further_charges_may_be_stable": true, "transition_levels": [{"charges": "0/-1", "rests_on": "a hydrogen-like model with r²SCAN's band mass", "above_valence_band_eV": 0.0, "below_conduction_band_eV": 0.7, "kind": "shallow acceptor"}, {"charges": "-1/-2", "rests_on": "a hydrogen-like model with r²SCAN's band mass", "above_valence_band_eV": 0.0, "below_conduction_band_eV": 0.7, "kind": "shallow acceptor"}]}}}, "agreement": "The functionals r²SCAN+rVV10 and DD-RSH-CAM agree that this defect can turn negative (an acceptor level), and that it is stable at a charge of 0, −1 and −2. A level counts here however deep it is, and needn't dope the crystal. Further charges may be stable in each. The defect has no settled list of charges in HSE06. The one level that can be compared is (−1/−2): r²SCAN+rVV10 and DD-RSH-CAM put it 6% and 0% of the way up their gaps, and differ by 6% of the gap. In DD-RSH-CAM it is taken as shallow, with a hydrogen-like model's depth. Levels that aren't settled in r²SCAN+rVV10 and HSE06 are left out of this comparison, and may differ more. These results aren't independent: the hybrids start from r²SCAN+rVV10's structures and spins, or from each other's, and try no other charge, and r²SCAN+rVV10 takes HSE06's band edges.", "formation_energy_from_the_elements_in_mid_gap": {"about": "The guest comes from its element at 0 K, and any atom that it replaces returns to its own, so no compound limits their chemical potentials. The Fermi level is in the middle of HSE06's gap, and each method has its own lowest charge there. The elements have r²SCAN's structures and magnetic orders in each method, but for weak moments and moves worth under 0.05 eV, and any change that r²SCAN found in a larger supercell is added in each. Unless it's noted otherwise, the r²SCAN and rev-vdW-DF2 values are VASP's, shifted by our DFT code's difference from it on single points in r²SCAN. The HSE06 value comes from the same code and supercells as its levels, with no dispersion forces. The rev-vdW-DF2 value comes from single points in VASP on r²SCAN's structures and spins, at each charge within 0.5 eV of the lowest in r²SCAN. HSE06's and rev-vdW-DF2's formation energies haven't been checked against measurements.", "r²SCAN+rVV10": {"program": "VASP, shifted towards our DFT code", "charge": -2, "energy_eV": 0.93}, "HSE06": {"no_value": "It isn't settled in this method."}, "rev-vdW-DF2": {"program": "VASP, shifted towards our DFT code", "charge": -2, "energy_eV": 1.02}, "agreement": {"on_the_sign": "they agree", "spread_eV": 0.09, "spread_as_percent_of_the_mean_size": 9}}, "explaining_quantities": {"about": "These are for the first supercell, and the charges that came out stable, except those whose energy is only an estimate. Each functional relaxes from the last one's structure, and stops once it's predicted to gain under 8 meV more (16 in r²SCAN, after its first step), so distances may be a few hundredths of an Å off its own minimum, or still the last one's. One k-point can split bonds that should be equal, by as much as 6% for a soft centre in a narrow gap, and so a splitting of that size doesn't show a real distortion. A guest's move off its site may be false too. Orbitals are Kohn–Sham ones at the supercell's one k-point, which misses the band edges, and count from that functional's own valence-band top with no correction for the cell's charge, so they aren't transition levels. The nearest atoms needn't all be bonded.", "host_band_edges_on_r²SCAN+rVV10's_structure_with_the_mean_potentials_aligned": {"r²SCAN+rVV10": {"valence_band_top_eV": 0.0, "conduction_band_bottom_eV": 0.66}, "HSE06": {"valence_band_top_eV": -0.18, "conduction_band_bottom_eV": 0.66}}, "host_static_permittivity_in_r²SCAN_principal_values": [23.5, 102.9, 102.9], "r²SCAN+rVV10": {"moments_and_shares": "within VASP's atomic spheres", "nearest_atoms_of_the_replaced_atom_Å": {"Te": [3.05, 3.08, 3.11, 3.25, 3.27, 3.28]}, "by_charge": {"-1": {"nearest_atoms_Å": {"Te": [2.89, 2.9, 2.96, 3.0, 3.06, 3.32]}, "guest_off_its_site_Å": 0.16, "largest_move_of_a_host_atom_Å": 0.33, "the_cell's_moment_μB": 1, "moment_on_the_guest_μB": 0.11, "highest_filled_orbital": {"eV": -0.26, "percent_on_the_guest": 3}, "lowest_empty_orbital": {"eV": -0.03, "percent_on_the_guest": 20}}, "-2": {"nearest_atoms_Å": {"Te": [2.75, 2.75, 2.78, 3.59, 3.88, 3.89]}, "guest_off_its_site_Å": 0.83, "largest_move_of_a_host_atom_Å": 0.16, "the_cell's_moment_μB": 0, "highest_filled_orbital": {"eV": -0.26, "percent_on_the_guest": 4}, "lowest_empty_orbital": {"eV": 1.19, "percent_on_the_guest": 0}}}}, "HSE06": {"moments_and_shares": "Hirshfeld's and Voronoi's, in our DFT code", "nearest_atoms_of_the_replaced_atom_Å": {"Te": [3.05, 3.07, 3.09, 3.25, 3.27, 3.27]}, "by_charge": {"0": {"is_settled": false, "nearest_atoms_Å": {"Te": [2.86, 2.88, 3.01, 3.02, 3.56], "Bi": [3.88]}, "guest_off_its_site_Å": 0.46, "largest_move_of_a_host_atom_Å": 0.7, "the_cell's_moment_μB": 0, "highest_filled_orbital": {"eV": -0.2, "percent_on_the_guest": 4}, "lowest_empty_orbital": {"eV": 1.05, "percent_on_the_guest": 3}}, "-2": {"is_settled": false, "nearest_atoms_Å": {"Te": [2.77, 2.77, 2.8, 3.65, 3.9, 3.91]}, "guest_off_its_site_Å": 0.84, "largest_move_of_a_host_atom_Å": 0.15, "the_cell's_moment_μB": 0, "highest_filled_orbital": {"eV": -0.27, "percent_on_the_guest": 2}, "lowest_empty_orbital": {"eV": 1.48, "percent_on_the_guest": 0}}}}, "DD-RSH-CAM": {"moments_and_shares": "Hirshfeld's and Voronoi's, in our DFT code", "nearest_atoms_of_the_replaced_atom_Å": {"Te": [3.05, 3.08, 3.11, 3.25, 3.27, 3.28]}, "by_charge": {"-2": {"nearest_atoms_Å": {"Te": [2.79, 2.79, 2.81, 3.64, 3.89, 3.9]}, "guest_off_its_site_Å": 0.82, "largest_move_of_a_host_atom_Å": 0.15, "the_cell's_moment_μB": 0, "highest_filled_orbital": {"eV": -0.3, "percent_on_the_guest": 2}, "lowest_empty_orbital": {"eV": 1.29, "percent_on_the_guest": 0}}}}}, "structure": {"host": {"relaxed_in": "r²SCAN+rVV10", "relaxed_by": "our DFT code", "cell": {"a": 4.395, "c": 31.38}, "sites": [["Bi", "6c", 0, 0, 0.3984], ["Te", "3a", 0, 0, 0], ["Te", "6c", 0, 0, 0.2137]], "starting_structure": "a measured one from the Crystallography Open Database"}, "defect_in_r²SCAN+rVV10": {"supercell_vectors_Å": [[-10.987, 3.806, 0.0], [-2.197, 6.344, -10.46], [-2.197, -8.881, -10.46]], "the_16_nearest_atoms_from_the_guest_by_charge_Å": {"-1": [["Te", 2.09, -1.13, 1.64], ["Te", 0.08, 2.35, 1.71], ["Te", -1.96, 1.23, -1.85], ["Te", 0.1, -2.35, -1.86], ["Te", -2.1, -1.27, 1.83], ["Te", 2.31, 1.34, -1.97], ["Bi", -4.24, 0.0, 0.15], ["Bi", -2.09, -3.72, 0.17], ["Bi", -2.1, 3.79, 0.13], ["Bi", 2.3, -3.74, 0.1], ["Bi", 2.25, 3.79, 0.11], ["Bi", 4.45, 0.03, 0.09], ["Bi", -2.06, -1.2, -3.98], ["Bi", 0.11, 2.6, -3.98], ["Bi", 2.35, -1.22, -3.98], ["Te", 0.13, -2.43, 4.7]], "-2": [["Te", -2.28, -1.23, 0.93], ["Te", 2.28, -1.22, 0.94], ["Te", 0.0, 2.63, 0.9], ["Te", -0.01, -2.26, -2.79], ["Te", -2.16, 1.42, -2.89], ["Te", 2.21, 1.43, -2.87], ["Bi", -2.18, -3.64, -0.82], ["Bi", 2.21, -3.63, -0.81], ["Bi", -4.33, 0.1, -0.82], ["Te", 0.05, -2.34, 3.77], ["Bi", 4.38, 0.09, -0.81], ["Bi", 2.15, 3.87, -0.81], ["Bi", -2.15, 3.89, -0.79], ["Te", -2.17, 1.47, 3.78], ["Te", 2.21, 1.52, 3.8], ["Te", -0.01, -4.96, 0.93]]}}}, "notes": {"on all the methods": ["Charges from 0 to −4 were calculated, in a supercell of 50 atoms whose images lie 11.6 Å apart. There, at one mean-value k-point, away from Γ, VASP relaxed 63 defect structures with PBEsol, and then, with r²SCAN+rVV10, the best at each charge that the defect held. A relaxation stops, often at its first step in the second functional, once it is predicted to gain under 4 meV more in the first or 8 meV in the second (16 after its first step), and that gain is counted. One that runs out of steps may have up to 50 meV left. The size correction (after Kumagai and Oba) uses a static permittivity of 23 to 103 by axis. Of the structures in PBEsol, 20 began from random distortions, at charges of 0, −1 and −2, and one of these came to no usable end. Where PBEsol left other forms near the best there, the lowest few were relaxed in r²SCAN+rVV10 too. Last, four in PBEsol began from the best structure of a nearby charge. That stage, with its finds carried to nearby charges, lowered the first supercell's own state by 0.09 eV at 0.", "Only the nearest neighbours are listed, so longer bonds may be left out.", "Every value leaves out spin–orbit coupling, which in r²SCAN+rVV10 narrows the host's gap by 0.60 eV (88%).", "The host was relaxed with its symmetry kept. On a coarser k-mesh that both codes took, VASP's gap with the supercell's PAW files differs from our DFT code's in HSE06 by −0.060 eV (−7.1%), and in DD-RSH-CAM by −0.023 eV (−3.4%). The conduction-band bottom is set by our DFT code's gap, so depths below it from VASP's cells would change by as much against VASP's own.", "DD-RSH-CAM's share of exact exchange comes from the electronic permittivity in r²SCAN, and wasn't made self-consistent. Fitted to the screening in the random-phase approximation on r²SCAN's bands, its inverse range is 1.16 Å⁻¹.", "Spin–orbit coupling closes the host's gap in r²SCAN, or nearly does, and may invert its bands, so that gap's change may understate how far the edges move.", "The search can still miss a lower structure. In 91 settled defects of a random sample, twelve further random starting structures at each charge that they held lowered the least energy at some Fermi level by over 0.1 eV in 11, in r²SCAN's first supercell. The median of those falls was 0.4 eV (17% of the gap), and the largest 1.9 eV. Counting unstable charges too, 27 of 424 states fell by over 0.1 eV. This record's values include no such further random structures.", "At a charge of 0, the stage with random starts replaced the search's earlier state, for a gain of under 0.5 eV. That earlier state didn't go on to any larger supercell or hybrid, where it could be the lower. ", "To scale any error here, 0.1 eV is 12% of this crystal's gap in HSE06. The tests and other runs of ours that the methods' notes cite mostly used earlier builds of the programs."], "on r²SCAN+rVV10": ["Aligned by the mean electrostatic potential, HSE06's valence-band top lies 0.18 eV below r²SCAN+rVV10's, and its conduction-band bottom level with r²SCAN+rVV10's, whose gap is 0.66 eV with the supercell's settings. Unless it is said below, a deep level stays put while those edges move, so its depth changes by that edge's shift.", "With r²SCAN+rVV10, VASP also relaxed the states that are stable or nearly so in a larger supercell, of 95 atoms whose images lie 15.2 Å apart, and corrected them likewise. That changed their energies by 0.00 eV at 0, −0.15 eV at −1 and −0.11 eV at −2. In that cell they and the perfect crystal were last relaxed with four k-points in place of one, which by itself changed their energies by up to 0.20 eV. The results include those changes, while the structures are the first cell's. Any other charge takes the change of the nearest one that was repeated. Counting from the valence-band top, the first cell alone gave (0/−2) at 0.03 eV. A still larger cell might move the formation energy by up to as much again, either way.", "The level (0/−1) isn't given: a further hole may well be held like the one before it, but this method can't show how deeply. It isn't known whether the defect can turn positive.", "At a charge of −2, it has 3 Te at 2.75 to 2.78 Å, where Bi had 6 Te at 3.06 to 3.26 Å (of which 3 Te are now 3.59 to 3.89 Å away), and lies 0.8 Å off the site. At a charge of −1, with one unpaired electron and 71% of the atoms' spin on four Te and one Ag, it has 6 Te at 2.89 to 3.32 Å, where Bi had 6 Te at 3.06 to 3.26 Å.", "At a charge of 0 it or the atoms near it can rearrange, but the best such structure that was found misses being stable by 0.10 eV where it comes nearest: it has 4 Te at 2.84 to 3.01 Å, where Bi had 6 Te at 3.06 to 3.26 Å (of which 2 Te are now 3.55 to 4.06 Å away), and lies 0.5 Å off the site, and two Te have formed a bond of 2.81 Å.", "Where Ag has a partly filled d or f shell, its levels are less sure, since r²SCAN misplaces such a shell.", "These further numbers aren't settled. By r²SCAN+rVV10's own states, at 0, −1 and −2, (0/−1) lies 0.10 eV inside the valence band.", "These numbers aren't settled, and are only for information. With the Fermi level at the valence-band top, the formation energy came out at 1.17 eV or less at a charge of 0. A bound isn't a run's energy, but that of the next charge with a weakly bound carrier added.", "With the Fermi level less than 0.23 eV below the conduction-band bottom its energy is below zero, so it would form until it had pushed the Fermi level back.", "The chemical potentials rest on energies at 0 K in r²SCAN+rVV10, by our DFT code, of the elements, the host and any competing phases, each relaxed within its symmetry and searched for lower magnetic states in small cells. Those phases were picked from lists of known and predicted crystals by earlier calculations and learned potentials' estimates, so one may have been missed. Unmeasured cells that seem to be only the host with a little of the guest weren't counted."], "on HSE06": ["Our DFT code then relaxed the perfect cell and four of the defect's structures in HSE06, on the same lattice but without dispersion forces. The perfect cell's atoms moved by up to 0.03 Å, which gained 0.03 eV, and the defect's structures were given the same moves beforehand. The valence-band top and the gap of 0.86 eV are HSE06's by our DFT code for the crystal's own cell, whose atoms were relaxed likewise, but on a k-mesh and with its symmetry kept. That widened the gap by 0.02 eV.", "A carrier that is widely spread in r²SCAN isn't shown to be localised in the hybrid. In so small a cell such a hole's exchange with itself and the size correction tend to make its level too deep, and it may really be shallow. The levels beside a charge of 0 aren't settled.", "At each structure's end our DFT code searched for a lower electronic state, with the net spin free. The atoms were held in that search, so it can miss a state that is lower only once they have moved. For the states that count it found none more than 0.03 eV lower.", "With r²SCAN+rVV10, VASP also relaxed the states that are stable or nearly so in a larger supercell, of 95 atoms whose images lie 15.2 Å apart, and corrected them likewise. That changed their energies by 0.00 eV at 0, −0.15 eV at −1 and −0.11 eV at −2. In that cell they and the perfect crystal were last relaxed with four k-points in place of one, which by itself changed their energies by up to 0.20 eV. HSE06 wasn't run in that cell, and its energies at those charges are given the same changes. Any other charge takes the change of the nearest one that was repeated.", "As the Fermi level rises through the gap, the defect's charge seems to go from 0 to −2. (0/−2) isn't settled, and came out 0.03 eV above the valence-band top and 0.83 eV below the conduction-band bottom. It takes more than one electron at once, but there the charge −1 lies 0.03 eV higher by a hydrogen-like estimate, so near that a negative U isn't shown. No positive state was found to be stable in the gap.", "Counting from the valence-band top, the study from r²SCAN+rVV10's energies, in HSE06's gap of 0.84 eV on r²SCAN's structure, has (0/−1) not settled; (−1/−2) at 0.05 eV.", "At a charge of −2, it has 3 Te at 2.77 to 2.80 Å, where Bi had 6 Te at 3.05 to 3.25 Å (of which 3 Te are now 3.65 to 3.91 Å away), and lies 0.8 Å off the site. At a charge of 0, it has 4 Te at 2.86 to 3.02 Å, where Bi had 6 Te at 3.05 to 3.25 Å (of which 2 Te are now 3.56 to 4.09 Å away), and lies 0.5 Å off the site, and one Te atom has moved 0.7 Å away from the defect's site, and two Te have formed a bond of 2.74 Å.", "The defect's own relaxation in HSE06 gained 0.06 eV at 0, 0.01 eV at −1 and 0.02 eV at −2.", "Where Ag has a partly filled d or f shell, its levels are less sure, since its starting structures and spins come from semilocal functionals, and a hybrid too can misplace such a shell. No run was made at a positive charge, since the search stops where PBEsol shows no level of the defect's own for more holes, so such a state isn't ruled out."], "on DD-RSH-CAM": ["Our DFT code then relaxed the perfect cell and four of the defect's structures in DD-RSH-CAM, on the same lattice but without dispersion forces. The perfect cell's atoms hardly moved. The valence-band top and the gap of 0.70 eV are DD-RSH-CAM's by our DFT code for the crystal's own cell, whose atoms were relaxed likewise, but on a k-mesh and with its symmetry kept. That hardly changed the gap. DD-RSH-CAM's share of exact exchange falls from 100% at short range to 4% at long range, which is the inverse of the crystal's electronic permittivity, and is half way between at 0.4 Å.", "At each structure's end our DFT code searched for a lower electronic state, with the net spin free. The atoms were held in that search, so it can miss a state that is lower only once they have moved. For the states that count it found none more than 0.03 eV lower.", "With r²SCAN+rVV10, VASP also relaxed the states that are stable or nearly so in a larger supercell, of 95 atoms whose images lie 15.2 Å apart, and corrected them likewise. That changed their energies by 0.00 eV at 0, −0.15 eV at −1 and −0.11 eV at −2. In that cell they and the perfect crystal were last relaxed with four k-points in place of one, which by itself changed their energies by up to 0.20 eV. DD-RSH-CAM wasn't run in that cell, and its energies at those charges are given the same changes. Any other charge takes the change of the nearest one that was repeated.", "As the Fermi level rises through the gap, the defect's charge goes from 0 to −1, then −2. (0/−1) is shallow: no deeper state of its hole was found, and a hydrogen-like model with a calculated band mass of 0.22 free-electron masses binds it by under 0.01 eV. (−1/−2) is shallow: no deeper state of its hole was found, and a hydrogen-like model with a calculated band mass of 0.22 free-electron masses binds it by under 0.01 eV. No positive state was found to be stable in the gap.", "Counting from the valence-band top, the study from r²SCAN+rVV10's energies, in HSE06's gap of 0.8 eV, has (0/−1) not settled; (−1/−2) at 0.05 eV. That puts (−1/−2) 0.79 eV below HSE06's conduction-band bottom.", "At a charge of −2, it has 3 Te at 2.79 Å, where Bi had 6 Te at 3.06 to 3.26 Å (of which 3 Te are now 3.64 to 3.90 Å away), and lies 0.8 Å off the site.", "At a charge of 0 it can rearrange, but the best such structure that was found misses being stable by 0.17 eV where it comes nearest: it has 4 Te at 2.87 to 3.03 Å, where Bi had 6 Te at 3.06 to 3.26 Å (of which 2 Te are now 3.55 to 4.07 Å away), and lies 0.4 Å off the site, and two Te have formed a bond of 2.76 Å.", "The defect's own relaxation in DD-RSH-CAM gained 0.04 eV at 0, 0.03 eV at −1 and 0.03 eV at −2.", "Where Ag has a partly filled d or f shell, its levels are less sure, since its starting structures and spins come from semilocal functionals, and a hybrid too can misplace such a shell. No run was made at a positive charge, since the search stops where PBEsol shows no level of the defect's own for more holes, so such a state isn't ruled out.", "A shallow level's depth isn't the hybrid's own, since the model takes the mass and permittivity that the study in r²SCAN used."]}, "run_times": ["HSE06 single point, with a search for lower states, in our DFT code (50 atoms): 452 s on 8 vCPUs (Intel Xeon).", "HSE06 relaxation, with a search for lower states, in our DFT code, 5 runs (50 atoms): 513 to 2,981 s each on 8 vCPUs (Intel Xeon).", "HSE06 band edges of the host in our DFT code, 2 runs (5 atoms): 8 to 10 s each on 16 vCPUs (AMD EPYC).", "HSE06 relaxation of the host's own cell in our DFT code (5 atoms): 56 s on 8 vCPUs (Intel Xeon).", "DD-RSH-CAM single point, with a search for lower states, in our DFT code (50 atoms): 494 s on 8 vCPUs (AMD EPYC).", "DD-RSH-CAM relaxation, with a search for lower states, in our DFT code, 5 runs (50 atoms): 234 to 3,963 s each on 8 vCPUs (AMD EPYC, Intel Xeon).", "DD-RSH-CAM band edges of the host in our DFT code (5 atoms): 10 s on 16 vCPUs (AMD EPYC).", "DD-RSH-CAM relaxation of the host's own cell in our DFT code (5 atoms): 15 s on 8 vCPUs (AMD EPYC).", "HSE06 single point of a reference in our DFT code, 2 runs (1 to 2 atoms): 9 to 69 s each on 8 vCPUs (AMD EPYC, Intel Xeon).", "r²SCAN+rVV10 single point, with a search for lower states, in our DFT code, 3 runs (50 atoms): 123 to 350 s each on 8 vCPUs (Intel Xeon).", "r²SCAN+rVV10 single point of a reference in our DFT code, 2 runs (1 to 2 atoms): 4 to 13 s each on 8 vCPUs (AMD EPYC, Intel Xeon)."]}